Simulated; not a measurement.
{"formula": "Ba3V2O8", "space_group": "R-3m", "property": "each d shell's own U and V, and the gap and moments with them", "method": {"name": "linear response for U and V in r²SCAN, starting from the crystal as relaxed in r²SCAN", "program": "dft", "settings": {"element": "V"}, "run_in": "r²SCAN+U+V", "as_run": ["The DFT code calculated U and V by linear response in r²SCAN, without spin and with no atom moved, and repeated that until they were self-consistent."], "by_quantity": ["band gap: r²SCAN with its own U and V"], "in_general": "U, the repulsion within a d shell, and V, that with the ligands' p shells, come from their occupations' response to shifted levels, self-consistently in r²SCAN, on the ground state's structure and magnetic order. A U belongs to its functional and orbitals, here the 2+ ions'. Gaps missed measured ones by 0.4 eV on average in chlorides, bromides and chalcogenides, and 1 in oxides. MnF₂'s is over 3 eV too narrow. The DFT code calculates the states, their responses and each U and V. Our own scripts take means, gaps and orbitals' shares from its outputs, and the middle of any V that it gives only as a range.", "caveats": ["U and V are calculated, but the orbitals on which they act were chosen here partly for giving gaps nearer to some measured ones, perhaps including this crystal's."]}, "notes": ["The DFT code calculated U and V by linear response in r²SCAN, without spin and with no atom moved, and repeated that until they were self-consistent."], "values": {"mean_U_by_linear_response_in_r²SCAN_in_eV": 6.4, "mean_V_to_the_ligands_by_linear_response_in_r²SCAN_in_eV": 2.34, "band_gap_by_r²SCAN+U+V_in_eV": 5.64, "band_gap_by_r²SCAN+U_with_its_own_U_and_no_V_in_eV": 4.67, "largest_moment_of_an_atom_by_r²SCAN+U+V_in_μB": 0}, "structure": {"cell": {"a": 5.79, "c": 21.344}, "sites": [["Ba", "3a", 0, 0, 0], ["Ba", "6c", 0, 0, 0.2051], ["V", "6c", 0, 0, 0.4072], ["O", "6c", 0, 0, 0.3276], ["O", "18h", 0.161, 0.839, 0.5657]], "relaxed_in": "r²SCAN", "starting_structure": "a measured one from the Crystallography Open Database"}, "notes_on_the_results": {"notes": ["U: V 6.40 eV. V: V–O 2.31 eV at 1.70 Å and 2.35 eV at 1.72 Å.", "Raising the d levels of one V atom drives electrons out of its shell at 0.401 per eV with the potential held, and at 0.121 once the other electrons have responded. U is roughly the difference of those two rates' reciprocals.", "Occupations of the natural d orbitals, out of 1: V, 3.13 electrons, 0.35 × 3, 0.26 × 2 of each spin.", "Band gap: U and V give 5.64 eV, the same U alone gives 4.67 eV, and plain r²SCAN gives 4.19 eV.", "Within 0.3 eV of the k-mesh's band edges, the valence band is 98% O p, and the conduction band 55% V d, 14% O p and 31% other orbitals. Here d is counted on the 2+ ions' orbitals, and the other orbitals are all the rest, such as s bands and the other cations' empty shells."]}, "run_times": {"this_calculation": ["r²SCAN+U+V self-consistent Hubbard parameters by DFPT with ground states and bands (13 atoms, 2×2×2 k-mesh, 16-point q-mesh): 1.7 min on 16 vCPUs (AMD EPYC)."]}}